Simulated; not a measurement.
{"formula": "Sc5NCl8", "space_group": "C2/m", "property": "Bader charges", "method": {"name": "r²SCAN, with Bader's analysis of the density", "program": "our DFT code", "known_error": "In our tests on over 100 crystals, our DFT code's and VASP's mean charges of an element differed by 0.01 e in the median, and by about 0.3 e at most, in perchlorates, where our DFT code's match a calculation with all the electrons."}, "notes": ["Sites are numbered by element in the order of the structure's list, and are given only where an element's atoms differ by 0.05 e or more.", "A Bader charge is not an oxidation state: in a salt it's usually smaller, and in an alloy it also counts how the atoms share the space.", "Our own script averages the atoms' charges, and gives any maximum of the density on a bond between two like atoms of a non-metal or metalloid to those atoms.", "Electrons between the atoms, as in an electride, count as an atom's unless the density has a maximum there.", "The remaining notes are on the crystal's structure and ground state.", "Without a U, r²SCAN can turn an insulating oxide or halide with moments into a metal.", "r²SCAN can give a metal moments that are too large, or that the real one lacks, and can choose the wrong order."], "values": {"mean_charges_e": {"Sc": 1.68, "N": -2.17, "Cl": -0.78}, "charges_of_unlike_sites_e": {"Sc1": 1.83, "Sc2": 1.67, "Sc3": 1.61}, "mean_basin_volumes_Å3": {"Sc": 10.7, "N": 15.9, "Cl": 27.5}}, "structure": {"cell": {"a": 17.919, "b": 3.509, "c": 12.024, "beta": 130.04}, "sites": [["Sc", "2a", 0, 0, 0], ["Sc", "4i", 0.1572, 0, 0.6682], ["Sc", "4i", 0.4897, 0, 0.6114], ["N", "2c", 0, 0, 0.5], ["Cl", "4i", 0.0258, 0, 0.2354], ["Cl", "4i", 0.303, 0, 0.4394], ["Cl", "4i", 0.3287, 0, 0.1662], ["Cl", "4i", 0.3679, 0, 0.8929]], "relaxed_in": "r²SCAN", "starting_structure": "a calculated one from the Materials Project"}, "ground_state": {"method": "r²SCAN", "program": "our DFT code", "energy_above_hull_meV_per_atom": 1, "magnetic_order": "ferromagnetic"}, "run_times": {"this_property": ["Our DFT code, r²SCAN single point with Bader charges (14 atoms, 320 k-points, spin-polarised): 55 s on 16 vCPUs (AMD EPYC)."]}}